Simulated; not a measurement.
{"formula": "Ba2PdO3", "space_group": "Immm", "property": "Bader charges", "method": {"name": "r²SCAN, with Bader's analysis of the density", "program": "our DFT code", "known_error": "In our tests on over 100 crystals, our DFT code's and VASP's mean charges of an element differed by 0.01 e in the median, and by about 0.3 e at most, in perchlorates, where our DFT code's match a calculation with all the electrons."}, "notes": ["Sites are numbered by element in the order of the structure's list, and are given only where an element's atoms differ by 0.05 e or more.", "A Bader charge is not an oxidation state: in a salt it's usually smaller, and in an alloy it also counts how the atoms share the space.", "Our own script averages the atoms' charges, and gives any maximum of the density on a bond between two like atoms of a non-metal or metalloid to those atoms."], "caution": "The crystal's structure or ground state is in some doubt; see the notes after the results.", "values": {"mean_charges_e": {"Ba": 1.51, "Pd": 0.72, "O": -1.25}, "charges_of_unlike_sites_e": {"O1": -1.19, "O2": -1.28}, "mean_basin_volumes_Å3": {"Ba": 23.3, "Pd": 17.2, "O": 13.7}}, "structure": {"cell": {"a": 3.847, "b": 4.101, "c": 13.315}, "sites": [["Ba", "4i", 0, 0, 0.3546], ["Pd", "2a", 0, 0, 0], ["O", "2d", 0.5, 0, 0.5], ["O", "4i", 0, 0, 0.1546]], "relaxed_in": "r²SCAN", "starting_structure": "a measured one from the Crystallography Open Database"}, "ground_state": {"method": "r²SCAN", "program": "our DFT code", "energy_above_hull_meV_per_atom": 0, "magnetic_order": "none"}, "notes_on_the_results": {"notes": ["The remaining notes are on the crystal's structure and ground state.", "In r²SCAN, a gap as narrow as this crystal's is often half the real one, or less."]}, "run_times": {"this_property": ["Our DFT code, r²SCAN single point with Bader charges (6 atoms, 392 k-points): 6 s on 4 vCPUs (AMD EPYC)."]}}